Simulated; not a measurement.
{"formula": "SrZnHf2N4", "space_group": "Cmcm", "property": "Seebeck coefficient against doping and temperature", "of": {"carriers": "electrons"}, "method": {"name": "Boltzmann equation at a constant relaxation time, on HSE06's bands with spin–orbit coupling, as our own script fitted them to its levels and r²SCAN's", "program": "The DFT code and BoltzTraP2 26.3.1", "known_error": "In our tests on 16 doped crystals with gaps under 1 eV in r²SCAN, it missed 66 measured coefficients by 20 μV/K in the median, and nine in ten by under 70. Our checks add no k-points between the lines that a note describes, so a value can occasionally be off by several times what they show, above all where many bands cross near an edge, as in a supercell."}, "notes": ["Each mass is that of one parabolic band with as many electrons and the same conductivity or Seebeck coefficient.", "The values without an axis are for grains of all orientations side by side.", "While one sign of carrier conducts, the coefficient depends on how the relaxation time changes with energy, and not on its length. The second set of values has scattering in proportion to the density of states, which in doped crystals missed measurements by more, nearly always falling short, and sometimes had the wrong sign.", "The highest power factor is sought among the dopings of 10¹⁷ to 10²¹ per cm³ that give the coefficient the carriers' own sign, and leave the Fermi level within 0.5 eV of the gap.", "Doping only moves the Fermi level in the static crystal's bands, which is crude at 10²¹ per cm³. Phonon drag and polarons are left out, and whether the crystal can be so doped or so heated isn't calculated."], "values": {"net_doping_per_cm3": [1e+18, 1e+19, 1e+20, 1e+21], "seebeck_coefficient_microvolt_per_K": {"300 K": [-429, -236, -82, null], "600 K": [-520, -323, -144, null], "900 K": [-574, -377, -190, null]}, "seebeck_coefficient_with_scattering_by_density_of_states_microvolt_per_K": {"300 K": [-385, -195, -55, null], "600 K": [-472, -276, -104, null], "900 K": [-522, -325, -141, null]}, "seebeck_coefficient_by_axis_microvolt_per_K": {"a": {"300 K": [-429, -236, -82, null], "600 K": [-520, -324, -146, null], "900 K": [-577, -380, -194, null]}, "b": {"300 K": [-430, -238, -82, null], "600 K": [-520, -324, -144, null], "900 K": [-573, -375, -187, null]}, "c": {"300 K": [-428, -235, -81, null], "600 K": [-517, -320, -140, null], "900 K": [-564, -367, -177, null]}}, "conductivity_over_relaxation_time_1e18_per_ohm_m_s": {"300 K": [0.057, 0.57, 5.5, null], "600 K": [0.055, 0.55, 5.4, null], "900 K": [0.054, 0.54, 5.3, null]}, "conductivity_over_relaxation_time_by_axis_1e18_per_ohm_m_s": {"a": {"300 K": [0.11, 1.1, 10, null], "600 K": [0.11, 1.1, 10, null], "900 K": [0.1, 1.0, 10, null]}, "b": {"300 K": [0.039, 0.39, 3.9, null], "600 K": [0.038, 0.38, 3.8, null], "900 K": [0.037, 0.37, 3.6, null]}, "c": {"300 K": [0.023, 0.23, 2.2, null], "600 K": [0.022, 0.22, 2.1, null], "900 K": [0.021, 0.21, 2.0, null]}}, "undoped_seebeck_coefficient_microvolt_per_K": {"900 K": -442}, "undoped_seebeck_coefficient_with_scattering_by_density_of_states_microvolt_per_K": {"900 K": -732}, "undoped_seebeck_coefficient_by_axis_microvolt_per_K": {"a": {"900 K": -575}, "b": {"900 K": -629}, "c": {"900 K": null}}, "undoped_conductivity_over_relaxation_time_1e18_per_ohm_m_s": {"900 K": 0.00037}, "undoped_conductivity_over_relaxation_time_by_axis_1e18_per_ohm_m_s": {"a": {"900 K": 0.00065}, "b": {"900 K": 0.00023}, "c": {"900 K": 0.00022}}, "undoped_carriers_of_each_sign_per_cm3": {"900 K": 5000000000000000.0}, "fermi_level_above_the_conduction_band_bottom_eV": {"300 K": [-0.06, 0.0, 0.12, null], "600 K": [-0.18, -0.06, 0.1, null], "900 K": [-0.32, -0.14, 0.07, null]}, "conductivity_mass_in_electron_masses": {"300 K": [0.5, 0.5, 0.51, null], "600 K": [0.51, 0.51, 0.52, null], "900 K": [0.52, 0.53, 0.54, null]}, "seebeck_mass_in_electron_masses": {"300 K": [0.61, 0.61, 0.62, null], "600 K": [0.61, 0.61, 0.62, null], "900 K": [0.62, 0.62, 0.63, null]}, "highest_power_factor_over_relaxation_time_1e10_W_per_m_K2_s": {"300 K": 4.0, "600 K": 11, "900 K": 21}, "doping_at_that_power_factor_per_cm3": {"300 K": 4e+19, "600 K": 1e+20, "900 K": 2e+20}, "seebeck_coefficient_at_that_power_factor_microvolt_per_K": {"300 K": -132, "600 K": -132, "900 K": -132}, "gap_of_these_bands_eV": 1.57}, "structure": {"cell": {"a": 3.307, "b": 11.067, "c": 11.354}, "sites": [["Sr", "4c", 0, 0.1017, 0.25], ["Zn", "4c", 0, 0.834, 0.25], ["Hf", "8f", 0, 0.3661, 0.0506], ["N", "4a", 0, 0, 0], ["N", "4c", 0, 0.4301, 0.25], ["N", "8f", 0, 0.2585, 0.6022]], "relaxed_in": "r²SCAN", "starting_structure": "a calculated one from the Alexandria database"}, "ground_state": {"method": "r²SCAN", "program": "dft", "energy_above_hull_meV_per_atom": 0, "magnetic_order": "none"}, "notes_on_the_results": {"notes": ["The bands are r²SCAN's, corrected by a fit to HSE06's own levels at 41 k-points. Near the edges the fit misses a point that is left out of it by about 6 meV, on average.", "The bands have a gap of 1.57 eV, against a gap of 0.99 eV in r²SCAN with spin–orbit coupling.", "Within 0.3 eV of their bottom, the conduction bands have minima at the zone-boundary point k = (0, 1, 0) (one valley). Here k is in the reciprocal axes of the conventional cell. Valleys with a barrier of under 15 meV between them count as one. Where two bands cross, the interpolation can make the crossing look like a valley.", "The sums count the calculated bands' states within 1.2 eV of the band edges, with BoltzTraP2's limit on the Fermi function's argument (fd._FD_XMAX) set to 60. For the second set, our script finds the mean squared velocity at each energy in bins of 0.005 meV, on up to eight randomly shifted k-meshes.", "BoltzTraP2 interpolated the bands from 664 k-points that symmetry leaves distinct, and misses further points near the edges by about 2 meV. The crystal's lattice planes lie up to 11.4 Å apart, so each k-point near a band edge was put on a line of 16 across the zone, at right angles to those planes. As a check, the sums were repeated with lines of half as many, and with a Fourier series that is smoother from one line to the next, each time with other random shifts. That changes the given tables of Seebeck coefficients and conductivities by 2% or less, with a coefficient's size taken as at least 86 μV/K and at most 500. Any that it changes by over 5%, or doesn't give, is null, as is an axis's coefficient wherever its conductivity is. So is any mass or power factor that rests on one, or itself changes by over 10%, or whose best doping isn't settled.", "The undoped values hang on the gap, and the coefficient above all on the assumption that electrons and holes have the same relaxation time. At 900 K they hold only for a perfect crystal, since a real one's defects can outnumber so few carriers. At 300 and 600 K so few carriers cross the gap that they aren't given.", "A Seebeck coefficient is also null where the Fermi level would lie over 0.5 eV beyond the gap, which wasn't calculated.", "The remaining notes are on the crystal's structure and ground state.", "At its size, the gap in r²SCAN is typically 20 to 40% too narrow, by our tests, and can be under half the real one."]}, "run_times": {"this_property": ["r²SCAN+SOC single point with band energies, 5 runs (16 atoms, 96 k-points): from 23 s (bands at 11 k-points) to 61 s (bands at 85 k-points) on 16 vCPUs (Intel Xeon), summing to 3.7 min.", "Gaussian-process model of a hybrid's correction to the bands, 3 runs: 1 to 2 s each on 4 vCPUs, summing to 4 s.", "HSE06+SOC single point with band energies, 4 runs (16 atoms, 24 k-points, light settings): from 72 s (bands at 9 k-points) to 3.1 min (bands at 6 k-points) on 32 vCPUs, summing to 7.5 min.", "r²SCAN+SOC single point with band energies, 6 runs (16 atoms, 96 k-points): from 83 s to 2.6 min (both of those: bands at 80 k-points) on 16 vCPUs (Intel Xeon), summing to 12 min.", "BoltzTraP2, band interpolation and Boltzmann transport, 3 runs (16 atoms, 9 bands): from 13 s (362 irreducible k-points) to 19 s (664 irreducible k-points) on 4 vCPUs (Intel Xeon), summing to 50 s.", "BoltzTraP2, band interpolation and search for valleys (16 atoms, 9 bands, 192 irreducible k-points): 3 s on 4 vCPUs (Intel Xeon).", "Together these used 8.1 vCPU-hours."]}}